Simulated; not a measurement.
{"formula": "PrTeCl", "space_group": "P4/nmm", "property": "band gap", "method": {"name": "HSE06, without phonons or spin–orbit coupling, but for the values that name the coupling", "program": "our DFT code", "known_error": "In our tests on six semiconductors with 4f electrons in the core, HSE06's gap was narrower than the measured one, mostly an edge of absorption, by 0.35 eV on average and by up to 0.6."}, "notes": ["Real 4f levels can lie within the gap, and absorb light below it.", "The remaining notes are on the crystal's structure and ground state.", "Pr is calculated as trivalent, with its 4f electrons held in the core, so their moment and levels are left out. Its PAW file is pslibrary's, regenerated with an added f projector that was set by agreement with VASP.", "The ground state's values with spin–orbit coupling are our DFT code's without it, plus the changes that VASP finds in r²SCAN, since our DFT code can't add it with our PAW files that hold 4f electrons in the core."], "caution": "The crystal's structure or ground state is in some doubt; see the notes after the results.", "values": {"band_gap_eV": 1.01, "gap_type": "direct", "valence_top_at": "Γ", "conduction_bottom_at": "Γ", "least_direct_gap_eV": 1.01, "band_gap_with_spin_orbit_eV": 0.71, "least_direct_gap_with_spin_orbit_eV": 0.71}, "structure": {"origin_choice": 2, "cell": {"a": 4.484, "c": 8.239}, "sites": [["Pr", "2c", 0.25, 0.25, 0.2397], ["Te", "2c", 0.25, 0.25, 0.6363], ["Cl", "2a", 0.75, 0.25, 0]], "relaxed_in": "r²SCAN+rVV10", "starting_structure": "a calculated one from the Materials Project"}, "ground_state": {"method": "r²SCAN+rVV10", "program": "our DFT code", "energy_above_hull_meV_per_atom": 0, "band_gap_eV": 0.73, "band_gap_with_spin_orbit_eV": 0.43, "magnetic_order_without_4f_moments": "none"}, "notes_on_the_results": {"notes": ["The gap with spin–orbit coupling is HSE06's, less the 0.30 eV that the coupling takes from the gap in VASP's r²SCAN on this structure. That is only an estimate, and may be too wide, since VASP's band edges weren't searched for. The least direct gap with it is estimated in the same way. The coupling can't be added in our DFT code, since our PAW files with 4f electrons in the core are only scalar-relativistic.", "The remaining notes are on the crystal's structure and ground state.", "The ground state's band edges weren't searched for again with spin–orbit coupling, so its gap with that may be too wide."]}, "run_times": {"this_property": ["Our DFT code, HSE06 single point with band energies (6 atoms, 108 k-points, bands at 1 k-point): 39 s on 16 vCPUs (AMD EPYC)."]}}